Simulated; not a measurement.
{"property": "capture of carriers at a defect's level", "host": "zinc-blende GaAs", "formula": "GaAs", "space_group": "F-43m", "defect": "As on a site of Ga next to B on a site of Ga", "symbol": "As_Ga–B_Ga", "level": "(+2/+1)", "series": ["Capture at the levels of As_Ga–B_Ga in zinc-blende GaAs", "Capture at the (+2/+1) level of As_Ga in zinc-blende GaAs, alone and with a neighbouring defect", "Capture at the (+2/+1) level of B_Ga in zinc-blende GaAs, alone and with a neighbouring defect"], "method": "Every value is calculated by DFT, and not measured, in our plane-wave PAW DFT code. Each is under its method's name: the screened hybrid HSE06; DD-r²SCAN, which is r²SCAN with a share of 1/ε∞ = 0.086 of unscreened exact exchange; the middle-range hybrid HISS; or plain r²SCAN, whose gap is too narrow. The cell has 216 sites, on r²SCAN's lattice, with one mean-value k-point and smooth cutoffs centred on 300 eV (HSE06 and HISS) and 360 eV (DD-r²SCAN and r²SCAN). The defect's runs and the band edges take large frozen cores for As. Each charge's start came from a search of many sites, shapes and spins in r²SCAN and HSE06, on an earlier build. HSE06 relaxed those starts. To find two states that a downhill path joins, one charge's structure is then given the other charge and relaxed. Each method relaxed both states at those spins, and followed each along the line through the minima, with closed shells kept unpolarised. Lower electronic states were searched for at both minima's structures, and not at the other points. The points take a looser SCF tolerance than the default, which moved a test's energy by under 0.2 meV. Where the carrier leaves its orbital on the defect, the difference of the two curves is extended as a straight line. Levels have Kumagai and Oba's correction (Phys. Rev. B 89, 195205), and count from that method's own band edges. The ions beyond the cell are added, as a second vibration that a point charge displaces, to the relaxation energies, Huang–Rhys factors, light, barriers and cross-sections. Cross-sections follow Alkauskas, Yan and Van de Walle (Phys. Rev. B 90, 075202), on each method's anharmonic curves. All take HSE06's electron–phonon coupling with the bands within 26 meV of the edge, uncorrected for the cell's charge, and a point charge's Sommerfeld factor at HSE06's harmonic mean mass. That analysis is by our own code. There is no spin–orbit coupling, dispersion term, vibrational entropy or narrowing of the gap by vibrations.", "lab_check": {"result": "This kind missed most of the marks that were set before it was compared with measurements. Only its levels passed. The figures are HSE06's, mostly for Si, Ge and GaN, and no gate oxide or silicon nitride was checked.", "levels": "Passed in HSE06 and DD-r²SCAN, and missed in the other two. 55 of 57 were found, and missed by 0.13 eV on average (10% of the gap), and by up to 0.67. DD-r²SCAN's missed by 0.13, HISS's by 0.18 and r²SCAN's by 0.28. Differences within a host missed by 0.14 eV, which is 90% of their mean size, though those over 0.2 eV had the right sign in 93% of pairs. The only three in oxides (Ga₂O₃ and ZnO) were all about 0.4 eV too shallow (34 to 71% of their depth). HSE06's gaps of GaN and AlN are 8% too narrow, and the other hybrids' 5 to 16% too wide. Oxides' gaps may be further off.", "relaxation_energies": "Missed. 20 were too large by 0.17 eV on average (53% of the measured mean), as an offset and not a factor, and the other hybrids' were larger still. In GaN about 0.07 eV of that comes from how the measured ones are defined. Changes within a host were good to 28%, and those over 0.1 eV had the right sign in 96% of pairs. Ten phonon energies were 37% too low, largely as they leave out the ions beyond the cell.", "light": "Missed. All 16 energies were too low, by 0.45 eV on average (17%; DD-r²SCAN's missed by 12% and HISS's by 11%) and by up to 1.3 in ZnO, though changes over 0.2 eV within a host all had the right sign. Ten widths in GaN were within 11% on average, but their order was unreliable.", "cross_sections": "Missed badly. 30 of 44 got a value. The 16 that release under three times their relaxation energy were off by a median factor of 10, and by up to 10⁵. The other 14 were off by a median factor of about 6,000, and by up to 10¹⁰ or more, nearly all too low, as were all 7 at attractive centres.", "barriers": "Missed. The cross-sections' own had a value for only 11, which missed by 0.02 eV on average, or as much as their size. Of the 16 classical barriers on the curves, 8 were under 0.1 eV, and the rest were 0.12 to 2.3 eV. So a high barrier or a small cross-section here doesn't show that the real capture is slow."}, "known_error": "A random sample, of 69 levels of 25 defects, was repeated in HSE06 in a cell about twice as large, at one k-point. In gaps over 2 eV the levels moved by 0.3% of the gap on average, the relaxation energies by 1.5% of their mean and the barriers by 5% of theirs. In narrower gaps those were 1.3%, 7% and 27%, the last mostly in a few cases. Cross-sections typically moved under twofold, but at worst by over 10⁵ (in Ge). By the later, fuller set of those repeats, about one in nine distances between the minima, and one in seven Huang–Rhys factors, moved by 10% or more. Searching 26 crossings in all coordinates changed their barriers by about 20% of their mean, and lowered 5 by over 0.1 eV. In a small cell, VASP's HSE06 repeated 172 sums of the two relaxation energies to 0.3% of their mean in the wider gaps, and to 0.5% in the narrower. In one more it ended in another electronic state, and was 55% higher. A barrier that rests on an extended curve is rough. Searching 61 defects again, with three times the random moves, found a lower state at 7 of their 183 stable charges (4%).", "definitions": "Q is the mass-weighted distance along the straight line from the higher charge's minimum (x = 0) to the lower's (x = 1). A charge's relaxation energy is its energy at the other's structure above its own minimum. Its phonon energy is from the cell's curvature along Q about that minimum, and its Huang–Rhys factor counts the phonons in its relaxation. A barrier on the curves is the least classical energy at which the two states meet, with the carrier at its band's edge. Tunnelling or a crossing off the line can make a real activation energy far lower, and a repulsive centre's field adds to it. Marcus's is (released − λ)²/4λ, for the mean relaxation energy λ, where the two are within twofold. A capture is inverted if it releases more than the final charge's relaxation energy. Light's energies are vertical ones, between the level and that band's edge. They're given where they lie in the gap and both charges keep the carrier on the defect, and don't show that it glows. A width is at half height, for a Gaussian. It takes one vibration along the line for all those in the cell, and so is narrower than they would give wherever soft and stiff ones both take part. A cross-section is for direct capture by many phonons alone, into one final structure, and is the coefficient over √(3kT/m), with the density-of-states mass. It leaves out capture through excited or hydrogen-like states, other vibrations, Auger capture and light, so a real one can be far larger. The carrier is taken to be in its band, though many oxides trap holes by themselves. A host's atom between the sites, with an empty site beside it, has sometimes just swung aside by about 1 Å, with its bonds whole. A small v is a vacancy.", "notes_with_values_in_HSE06_unless_they_name_another_method": ["Some of these results are doubtful; see the notes after them."], "band_gap_eV": {"HSE06": 1.35, "DD-r²SCAN": 1.35, "HISS": 1.72, "r²SCAN": 0.96}, "level_above_valence_band_eV": {"HSE06": 0.37, "DD-r²SCAN": 0.3, "HISS": 0.56, "r²SCAN": 0.11}, "distance_between_the_minima_u½Å": {"HSE06": 2.83, "DD-r²SCAN": 2.77, "HISS": 2.97, "r²SCAN": 2.62}, "longest_move_of_an_atom_Å": {"HSE06": 0.15, "DD-r²SCAN": 0.15, "HISS": 0.16, "r²SCAN": 0.14}, "part_of_each_relaxation_energy_from_ions_beyond_the_cell_eV": 0.01, "states": [{"charge": 2, "net_spin_μB": 0, "structure_in_HSE06": "One As lies on a 4-fold site of Ga, with 4 As at 2.46 to 2.54 Å. One B lies on a 4-fold site of Ga, with 4 As at 2.14 to 2.19 Å. Those two atoms are 3.92 Å apart.", "relaxation_energy_eV": {"HSE06": 0.21, "DD-r²SCAN": 0.2, "HISS": 0.25, "r²SCAN": 0.18}, "phonon_energy_meV": {"HSE06": 14, "DD-r²SCAN": 15, "HISS": 15, "r²SCAN": 14}, "Huang_Rhys_factor": {"HSE06": 14.0, "DD-r²SCAN": 13.0, "HISS": 16.0, "r²SCAN": 12.0}}, {"charge": 1, "net_spin_μB": 1, "structure_in_HSE06": "One As lies on a 4-fold site of Ga, with 4 As at 2.49 to 2.65 Å. One B lies on a 4-fold site of Ga, with 4 As at 2.13 to 2.16 Å. Those two atoms are 4.03 Å apart.", "relaxation_energy_eV": {"HSE06": 0.19, "DD-r²SCAN": 0.19, "HISS": 0.23, "r²SCAN": 0.17}, "phonon_energy_meV": {"HSE06": 14, "DD-r²SCAN": 14, "HISS": 14, "r²SCAN": 14}, "Huang_Rhys_factor": {"HSE06": 13.0, "DD-r²SCAN": 13.0, "HISS": 15.0, "r²SCAN": 12.0}}], "electron_capture": {"reaction": "As_Ga–B_Ga(+2) + e⁻ → As_Ga–B_Ga(+1)", "centre": "attractive", "energy_released_eV": {"HSE06": 0.97, "DD-r²SCAN": 1.04, "HISS": 1.16, "r²SCAN": 0.85}, "barrier_rests_on_an_extended_curve_in": "HSE06, DD-r²SCAN and r²SCAN", "barrier_on_the_curves_eV": {"HSE06": 1.85, "DD-r²SCAN": 2.14, "HISS": "not found, as too few points count", "r²SCAN": 1.29}, "Marcus's_barrier_eV": {"HSE06": 0.75, "DD-r²SCAN": 0.9, "HISS": 0.9, "r²SCAN": 0.66}, "emitted_light_eV": {"HSE06": 0.78, "DD-r²SCAN": 0.85, "HISS": 0.94, "r²SCAN": 0.68}, "its_width_at_0_K_eV": {"HSE06": 0.12, "DD-r²SCAN": 0.13, "HISS": 0.13, "r²SCAN": 0.12}, "absorbed_light_that_frees_the_carrier_eV": {"HSE06": 1.18, "DD-r²SCAN": 1.25, "HISS": 1.41}, "doubts_on_the_cross_section": "In HSE06 the capture releases over three times its relaxation energy, where one vibration gives far too little, and other routes usually take over. An attractive centre often captures much faster through its hydrogen-like states.", "direct_multiphonon_cross_section_at_300_K_cm²": {"HSE06": "under 1e-24", "DD-r²SCAN": "under 1e-24", "r²SCAN": "under 1e-24"}, "in_HSE06": {"coupling_eV_per_u½Å": 0.031, "coupling_taken_at": "As_Ga–B_Ga(+1)", "Sommerfeld_factor_at_300_K": 5.9}}, "hole_capture": {"reaction": "As_Ga–B_Ga(+1) + h⁺ → As_Ga–B_Ga(+2)", "centre": "repulsive", "energy_released_eV": {"HSE06": 0.37, "DD-r²SCAN": 0.3, "HISS": 0.56, "r²SCAN": 0.11}, "barrier_on_the_curves_eV": {"HSE06": 0.03, "DD-r²SCAN": 0.01, "HISS": 0.1, "r²SCAN": 0.01}, "Marcus's_barrier_eV": {"HSE06": 0.04, "DD-r²SCAN": 0.01, "HISS": 0.11, "r²SCAN": 0.01}, "emitted_light_eV": {"HSE06": 0.17, "DD-r²SCAN": 0.1, "HISS": 0.31}, "its_width_at_0_K_eV": {"HISS": 0.15}, "absorbed_light_that_frees_the_carrier_eV": {"HSE06": 0.57, "DD-r²SCAN": 0.5, "HISS": 0.78, "r²SCAN": 0.28}, "doubts_on_the_cross_section": "With the coupling at As_Ga–B_Ga(+1) instead, HSE06 gives 2.4e-18 cm².", "direct_multiphonon_cross_section_at_300_K_cm²": {"HSE06": 3.5e-17, "DD-r²SCAN": 6e-17, "HISS": 4.7e-18, "r²SCAN": 2.9e-17}, "its_range_among_the_hybrids_in_decades": 1.1, "in_HSE06": {"coupling_eV_per_u½Å": 0.0023, "coupling_taken_at": "As_Ga–B_Ga(+2)", "Sommerfeld_factor_at_300_K": 0.13, "coefficient_at_300_K_cm³_per_s": 5.4e-10, "cross_section_cm²": {"150 K": 1.1e-17, "450 K": 5.2e-17}, "its_activation_energy_near_300_K_eV": 0.03}}, "agreement_between_methods": {"the_level_lies": {"in the gap's lower half": "HSE06, DD-r²SCAN, HISS and r²SCAN"}, "the_lower_barrier_on_the_curves_is": {"the hole's": "HSE06, DD-r²SCAN and r²SCAN"}, "the_electron's_capture_is": {"inverted": "HSE06, DD-r²SCAN, HISS and r²SCAN"}, "the_hole's_capture_is": {"inverted": "HSE06, DD-r²SCAN and HISS", "not inverted": "r²SCAN"}, "range_of_λ_among_the_hybrids_as_percent_of_its_mean": 18}, "atoms_in_HSE06": {"orbital_that_takes_the_carrier": "By Löwdin's projections at x = 0.5 and one k-point, which can make like atoms differ, it has 21% on As5 (mostly p), 16% on As8 (mostly p), 16% on As1 (mostly s), 8% on As6 (mostly p) and 7% on As7 (mostly p), and 9% on the half of the atoms that is furthest from the defect.", "bonds_and_near_distances_that_change_most_Å_from_+2_to_+1": ["As5–As1 2.538 → 2.648", "As8–As1 2.496 → 2.570", "Ga3–As8 2.533 → 2.461", "As5–B1 2.193 → 2.133", "As5–Ga1 2.553 → 2.511", "Ga2–As8 2.510 → 2.471"], "columns": "atom | place at x = 0, in Å from the defect's middle | move to x = 1, in Å | moments at x = 0 and 1, in μB | Bader charges likewise", "nearest_atoms": ["As1 | -1.39 -0.01 1.38 | -0.01 -0.06 0.03 | 0.00 0.09 | 0.03 0.14", "B1 | 1.39 0.01 -1.38 | 0.06 -0.04 -0.06 | 0.00 0.02 | 0.23 0.25", "As2 | 2.65 1.23 -0.14 | 0.01 -0.01 -0.02 | 0.00 0.00 | -0.63 -0.64", "As3 | 0.15 1.22 -2.65 | 0.02 -0.01 -0.01 | 0.00 0.00 | -0.63 -0.64", "As4 | 2.62 -1.28 -2.62 | 0.05 0.00 -0.05 | 0.00 0.03 | -0.63 -0.63", "As5 | 0.16 -1.32 -0.15 | 0.09 0.00 -0.10 | 0.00 0.24 | -0.35 -0.45", "As6 | -0.02 1.40 2.87 | -0.02 0.02 0.00 | 0.00 0.07 | -0.51 -0.58", "As7 | -2.87 1.41 0.01 | 0.01 0.00 0.03 | 0.00 0.06 | -0.51 -0.58", "As8 | -2.83 -1.45 2.83 | -0.11 -0.01 0.10 | 0.00 0.19 | -0.51 -0.60", "Ga1 | -1.45 -2.84 -1.43 | 0.06 0.02 0.00 | 0.00 0.01 | 0.80 0.80", "Ga2 | -4.29 -2.88 1.38 | 0.00 0.01 0.05 | 0.00 0.01 | 0.81 0.81", "Ga3 | -4.29 0.03 4.29 | -0.05 -0.02 0.05 | 0.00 0.02 | 0.81 0.81"]}, "curves_in_HSE06": {"columns": "x | Q in u½Å | the cell's energy in eV above its own minimum, of As_Ga–B_Ga(+2) | of As_Ga–B_Ga(+1). Brackets mark a point that the curve leaves out, as one charge's electrons are changing their state there or before it, and a dash one that wasn't obtained.", "points": ["-3.49 | -9.86 | 2.600 | (3.437)", "-2.58 | -7.29 | 1.404 | (2.167)", "-1.71 | -4.83 | 0.607 | 1.247", "-0.84 | -2.38 | 0.144 | 0.589", "0.00 | 0.00 | 0.000 | 0.179", "0.25 | 0.71 | 0.012 | 0.101", "0.50 | 1.41 | 0.049 | 0.045", "0.75 | 2.12 | 0.110 | 0.011", "1.00 | 2.83 | 0.193 | 0.000", "1.87 | 5.30 | 0.657 | 0.144", "2.78 | 7.87 | (1.374) | 0.602", "3.71 | 10.50 | (2.241) | 1.399", "4.70 | 13.28 | – | 2.601"]}, "host_crystal": {"primitive_cell_Å": ["2.8340 -2.8341 0.0000", "-2.8340 0.0000 -2.8340", "2.8340 2.8341 0.0000"], "supercell_matrix": [[3, 6, 3], [3, 0, 3], [3, 0, -3]], "nearest_image_Å": 17, "means_over_directions_in_r²SCAN": {"optical_permittivity": 11.67, "static_permittivity": 13.6, "mean_longitudinal_optical_phonon_meV": 36}, "masses_of_one_band_and_valley_in_HSE06": {"electron": {"density_of_states": 0.061, "harmonic_mean": 0.061}, "hole": {"density_of_states": 0.58, "harmonic_mean": 0.13}}}, "notes_on_the_results": {"notes_with_values_in_HSE06_unless_they_name_another_method": ["In this host bonds that should be equal can come out slightly unequal. "]}, "run_times": ["HSE06 relaxation and search for lower electronic states in our DFT code, 3 runs (216 atoms): 24 to 34 s each on one H100.", "HSE06 in our DFT code: both charges' relaxations, the points of both curves, and the searches for lower electronic states (216 atoms): 262 s on one H100.", "HSE06 relaxation of the perfect supercell, and band edges in the primitive cell, in our DFT code (216 atoms): 13 s on one H200.", "HSE06 electron–phonon couplings with the band edges in our DFT code (216 atoms): 180 s on one H100.", "DD-r²SCAN in our DFT code: both charges' relaxations, the points of both curves, and the searches for lower electronic states (216 atoms): 330 s on one H100.", "DD-r²SCAN relaxation of the perfect supercell, and band edges in the primitive cell, in our DFT code (216 atoms): 17 s on one H100.", "HISS in our DFT code: both charges' relaxations, the points of both curves, and the searches for lower electronic states (216 atoms): 273 s on one H100.", "HISS relaxation of the perfect supercell, and band edges in the primitive cell, in our DFT code (216 atoms): 24 s on one H100.", "r²SCAN in our DFT code: both charges' relaxations, the points of both curves, and the searches for lower electronic states (216 atoms): 1,724 s on 32 vCPUs (Intel Xeon 6975P-C).", "r²SCAN relaxation of the perfect supercell, and band edges in the primitive cell, in our DFT code (216 atoms): 34 s on 32 vCPUs (AMD EPYC)."]}